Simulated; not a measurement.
{"formula": "VSb2O5", "space_group": "C2/c", "property": "orbital make-up of the electronic states", "method": {"name": "r²SCAN+U (U = 1 eV on V), with Löwdin's projections of the states", "program": "our DFT code", "known_error": "In our tests on eleven compounds of Cr to Ni, VASP's U, which acts on other orbitals than our DFT code's, gave the d states 1 to 9 points more of the valence edge, in one made the lowest empty state another band's, and moved the d states' centre up by up to 0.4 eV and the anion's p down by up to 0.6 in the five where those were compared, while another choice of orbitals often changes a share by 10 to 60% of itself."}, "notes": ["Our DFT code projects the states on free atoms' orbitals, made orthogonal by Löwdin's method, and our own script averages over energy, so counts and shares are approximate.", "A shell's centre is the mean energy of the middle 80% of its filled states, over all its element's atoms, and its marks are the means around their 10% and 90% points. Its count includes its share of the bonds, so a formally empty shell has one too.", "What a shell has below the lowest energy that is counted, as in the 2s bands of N, O and F, is left out, so its count can be short.", "Energies are from the valence-band top, and states are counted down to −12 eV, or −17 for Sb 5s. A shell may have gaps between its marks, so its centre is a mean and needn't be a level. Weight in a distant band can pull a mark far out, and the centre too.", "The U lowers the filled states of the shell that it acts on and raises the empty ones, so these figures depend on its size.", "The shares of the highest filled and the lowest empty state are means over any states that are degenerate with them. Those within 0.3 eV can differ, since a flatter band nearby can outweigh that state.", "The rest of the states lies in shells that aren't named, such as most elements' outer s, or in no orbital, as between the atoms. Most metals' empty p shells aren't projected on, so their neighbours' counts and shares take in part of that weight.", "These states are calculated without spin–orbit coupling, which would split Sb 5p.", "The remaining notes are on the crystal's structure and ground state.", "r²SCAN+U can choose the wrong magnetic order, or give one to a crystal that really has none.", "A U can give moments to a compound with one d electron that really has none, as it does the metal SrVO₃, and VO₂, whose ions really pair."], "caution": "The crystal's structure or ground state is in some doubt; see the notes after the results.", "structure": {"cell": {"a": 18.068, "b": 4.887, "c": 5.511, "beta": 95.34}, "sites": [["V", "4e", 0, 0.1297, 0.25], ["Sb", "8f", 0.161, 0.2182, 0.6516], ["O", "4e", 0, 0.4563, 0.25], ["O", "8f", 0.0708, 0.0006, 0.0239], ["O", "8f", 0.2055, 0.09, 0.3528]], "relaxed_in": "r²SCAN+U (U = 1 eV on V)", "starting_structure": "a measured one from the Crystallography Open Database"}, "values": {"filled_shells": {"V 3d": {"electrons_per_atom": 3.1, "centre_eV": -3.09, "lower_mark_eV": -5.7, "upper_mark_eV": -0.1}, "Sb 5s": {"electrons_per_atom": 1.5, "centre_eV": -6.99, "lower_mark_eV": -10.3, "upper_mark_eV": -1.6}, "Sb 5p": {"electrons_per_atom": 1.5, "centre_eV": -4.51, "lower_mark_eV": -6.6, "upper_mark_eV": -1.6}, "O 2p": {"electrons_per_atom": 4.9, "centre_eV": -4.03, "lower_mark_eV": -7.0, "upper_mark_eV": -2.2}}, "shares_within_0.3_eV_of_the_valence_band_top_percent": {"V 3d": 80, "O 2p": 16, "Sb 5p": 3, "the rest": 2}, "shares_within_0.3_eV_of_the_conduction_band_bottom_percent": {"Sb 5p": 59, "V 3d": 13, "O 2p": 11, "Sb 5s": 2, "the rest": 14}, "shares_of_the_highest_filled_state_percent": {"V 3d": 78, "O 2p": 18, "Sb 5p": 2, "the rest": 1}, "shares_of_the_lowest_empty_state_percent": {"Sb 5p": 65, "V 3d": 9, "O 2p": 9, "Sb 5s": 2, "the rest": 15}}, "ground_state": {"method": "r²SCAN+U", "program": "our DFT code", "energy_above_hull_meV_per_atom": 15, "magnetic_order": "antiferromagnetic"}, "notes_on_the_results": {"notes": ["The remaining notes are on the crystal's structure and ground state.", "The electrons with a U may settle in several states, and this is the lowest that a search found in this cell."]}, "run_times": {"this_property": ["Our DFT code, r²SCAN+U single point with density of states (32 atoms, 45 k-points, 420-point k-mesh for the density of states, spin-polarised): 2.1 min on 16 vCPUs (AMD EPYC)."]}}